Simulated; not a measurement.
{"title": "H₂O replacing H on (*C)₃CH, with a second H₂O as the proton's relay, on diamond(111), with one H on each top C atom", "sort": "exchange of an end group", "process": "chemical etching, by neutral molecules or atoms in a vacuum, with no ions, light or solvent", "equation": "(*C)₃CH + H₂O(g) + H₂O(g) → (*C)₃C(OH) + H₂(g) + H₂O(g)", "notation": "A star marks an atom that is bound to the rest of the solid, a dot a dangling bond, and (g) one molecule or atom in the gas.", "surface": "diamond(111), with one H on each top C atom.", "molecules": ["H₂O, water"], "series": [{"series": "A molecule breaks one of a surface atom's bonds (the proton's relay: H₂O; the surface: diamond(111), with one H on each top C atom; the site: 1; the bond: to H; the atom's end groups: H; the atom's bonds to the solid: 3)", "what_changes": "the etchant", "here": "H₂O"}, {"series": "A molecule breaks one of a surface atom's bonds (the etchant: H₂O; the surface: diamond(111), with one H on each top C atom; the site: 1; the bond: to H; the atom's end groups: H; the atom's bonds to the solid: 3)", "what_changes": "the proton's relay", "here": "H₂O"}, {"series": "A molecule breaks one of a surface atom's bonds (the etchant: H₂O; the proton's relay: H₂O; the atom's end groups: H; the atom's bonds to the solid: 3; the kind of bond: an end group's)", "what_changes": "the surface and its site", "here": "diamond(111), with one H on each top C atom; site 1; (*C)₃CH; bond to H"}], "method": {"slab": "The slab was cut from the bulk crystal, with 3 bilayers and an H-capped back. The lowest bilayer and its H are held. For this record DFT relaxed all but the 48 held atoms of the slab's 128 (C₉₆H₃₂), in a periodic cell of 10.06 by 10.06 Å at 120° (0.88 nm²) that is 20 Å high. The cell's sides and the held atoms' places were set beforehand, with our DFT code, another plane-wave PAW code.", "dft": "Plane-wave PAW DFT in VASP 6.6.1, with a cutoff of 500 eV, a 2×2 mesh of k-points shifted from Γ by 0.5 and 0.5 of a step, Gaussian smearing of 0.01 eV and a dipole correction. Each gas is one molecule in a box, at the same cutoff. The PAW datasets are VASP's C_GW_new, H_GW and O_GW_new, whose projectors are applied in real space on slabs. Structures were converged on r²SCAN+rVV10's own forces, to 0.03 eV/Å unless a doubt says otherwise, by our optimiser, in which a learned potential only chooses the next point. Each energy is then a single point from a fresh start, with its total moment held at a whole number. Where a closed shell on a slab had orbitals that polarise easily, or a narrow gap, a start with opposed moments was tried too, and a triplet if that won, if the gap was narrow or, in r²SCAN+rVV10, if one atom had filled and empty levels close together. A molecule with a small gap was tried at other total moments. Other methods began from r²SCAN+rVV10's moments, and on a slab kept an open shell's total. The lowest state is given, and that search can miss a lower one. The values in HSE06-D3(BJ), rev-vdW-DF2 and RPBE are such single points on r²SCAN+rVV10's structures, and not those methods' own minima or saddles. RPBE has no dispersion term, so can put a state that dispersion binds, as it does a large adsorbed molecule, far too high. Short launches in RPBE start each run, seed its spins, and print the charges of r²SCAN+rVV10's orbitals, which they then hold still. Their energies and forces, of which VASP can warn, aren't used. HSE06's exact exchange is on VASP's coarser grid (PRECFOCK = Fast), which by an estimate puts about 1% of such cases off by 0.02 to 0.05 eV, or over 10% of a small value.", "search": "Paths were searched with the potential PET-MAD (PET-MAD-S 1.6, learned from r²SCAN without spin), with D3(BJ) added. From 1 choice of reacting atoms it relaxed 240 poses with the bonds half made, tried to climb from 48 of them to saddles, and drove the bonds from 78 other starts, and found 0 paths. A path, or another reaction altogether, may exist. Beside those counts, a second search from 40 new starts, with another learned potential, offered DFT no further path. The lowest product was also sought by a second search, from new starts.", "zero_point_terms": "They are harmonic, from the vibrations of 11 atoms at and around the reacting bonds, with all the others held. DFT's are from central differences of 0.03 Å, which soften the turning of an X–H, so that a free H₂'s or HF's reads up to about 200i cm⁻¹. "}, "known_errors": ["Where 17 saddles from the same search were set against experiments, mostly for small molecules on silicon and metals, r²SCAN+rVV10's energy from the gas was off by 0.38 eV on average (70% of their mean size), and too low in 16. Against seven measured activation energies of eliminations from silanes, halodisilanes and germanes in the gas, r²SCAN+rVV10 with zero-point terms was off by 0.18 eV on average (8%), and missed our mark on the changes between like reactions (0.28 eV off, or about 100% of their mean size). On those molecules ωB97M-V (7%) and CCSD(T) (5%) met our marks. The highest step of one atom's removal didn't predict the measured activation energies of eight whole etches of Si and SiO₂, and missed our mark. Three of those, all by halogens or their atoms, had a stage for which no path to a stable product was found, and the other five were off by 0.8 eV on average (about 80%). These checks, and any counts of repeated searches, are from calculations in our DFT code, another code. The quickest 26 of 28 steps that were searched afresh in both codes had the same sort of outcome, though in one a search found only a part of the path. Their r²SCAN+rVV10 barriers and other energies differed by a mean 0.018 eV (under 2%), and by at most 0.05 eV but for two reaction energies (0.13 and 0.28 eV), whose searches probably found different products. The other 2 weren't compared.", "In a random 44 steps with a whole barrier, a harder search from another seed moved that by a mean 0.04 eV (3%), and lowered no highest saddle by over 0.05 eV, but in two it found only a barrier 0.3 or 0.5 eV (5 or 48%) higher. Of eight with a partial or stray path, it lowered one by 1.05 eV (75% of those barriers' mean). Of 11 with no barrier, it gave a saddle in one. ", "Energies are electronic ones, extrapolated to no smearing, with no zero-point, thermal or entropy terms and no spin–orbit coupling. They hold for this slab and coverage, and the slab's size wasn't varied for this case."], "reacting_bonds": {"mechanism_searched": "The reacting C atom gains OH, and the H atom from which it parts gains H. The proton goes by way of a second H₂O, which takes it and gives up one of its own.", "where_the_product's_search_began": "by a relay", "bonds_to_form": ["C81–O129", "O132–H130", "H113–H133"], "bonds_to_break": ["O129–H130", "O132–H133", "C81–H113"]}, "outcome": "No path for this step was found, so the barrier is unknown. The search ended thus: “The search with the potential found no path.” The product is the lowest that a separate search with the potential found, relaxed by DFT.", "values": [{"quantity": "barrier", "definition": "No path was found.", "eV": null}, {"quantity": "reaction energy", "definition": "The energy of the products apart less that of the reactants apart. It's negative where the step releases energy.", "eV": {"r²SCAN+rVV10": 0.82, "HSE06-D3(BJ)": 0.97, "rev-vdW-DF2": 0.79, "RPBE": 1.17}, "agreement": "The slab's 3 methods with dispersion agree on the sign, and span 0.18 eV, or 22% of r²SCAN+rVV10's value. RPBE, without dispersion, has the same sign as r²SCAN+rVV10.", "zero_point_term_to_add_eV": {"r²SCAN+rVV10": -0.21}}], "states": {"about": "All of these are r²SCAN+rVV10's, unless a key names another method. An atom's number is its place in the cell, and a bonded neighbour is any atom within about 1.3 times the sum of the covalent radii, which at a saddle can be a mere contact. Stiff vibrations are the harmonic ones above 1300 cm⁻¹, of the atoms around the reacting bonds alone. A slab's gap and edges are those of the whole thin slab at its k-points, surface states and underside included, so they aren't the material's own. Those points omit Γ, so they can overstate even the slab's gap, and serve only to compare states. Where a molecule has no bound empty level, its LUMO is a state of its box. The dipole is the whole cell's, and is positive where its positive end is on top. Bader's charges are from VASP's smooth valence density, in basins that critic2 found, and in tests lay up to 0.23 e from those of our DFT code (about 6% of Si's, and 10% of H's). ", "in_order": [{"state": "the surface before the step", "is": "a minimum", "lengths_Å": {"C81–H113": 1.11}, "stiff_vibrations_per_cm": [1312, 1313, 2927], "bonded_neighbours_Å": {"C81": "H113 1.11, C80 1.53, C65 1.53, C77 1.53", "H113": "C81 1.11"}, "bader_charges_e": {"C81": 0.0, "H113": -0.02}, "gap_eV": {"r²SCAN+rVV10": 3.4, "HSE06-D3(BJ)": 3.79}, "band_edges_from_the_vacuum_eV": {"r²SCAN+rVV10": {"highest_filled": -3.98, "lowest_empty": -0.58}, "HSE06-D3(BJ)": {"highest_filled": -4.41, "lowest_empty": -0.63}}, "dipole_e_Å": -0.03}, {"state": "the first arriving gas", "is": "a molecule of H₂O", "lengths_Å": {"O129–H130": 0.96}, "stiff_vibrations_per_cm": [1629, 3778, 3882], "bonded_neighbours_Å": {"O129": "H130 0.96, H131 0.96", "H130": "O129 0.96"}, "bader_charges_e": {"O129": -1.25, "H130": 0.62}, "homo_lumo_gap_eV": {"r²SCAN+rVV10": 7.19, "HSE06-D3(BJ)": 7.95}}, {"state": "the second arriving gas", "is": "a molecule of H₂O", "lengths_Å": {"O132–H133": 0.96}, "stiff_vibrations_per_cm": [1629, 3778, 3882], "bonded_neighbours_Å": {"O132": "H133 0.96, H134 0.96", "H133": "O132 0.96"}, "bader_charges_e": {"O132": -1.25, "H133": 0.62}, "homo_lumo_gap_eV": {"r²SCAN+rVV10": 7.19, "HSE06-D3(BJ)": 7.95}}, {"state": "the surface after the step", "is": "a minimum", "lengths_Å": {"C81–O129": 1.44}, "stiff_vibrations_per_cm": [1339, 3766], "bonded_neighbours_Å": {"C81": "O129 1.44, C80 1.54, C65 1.54, C77 1.54", "O129": "H131 0.96, C81 1.44"}, "bader_charges_e": {"C81": 0.49, "O129": -1.17}, "gap_eV": {"r²SCAN+rVV10": 3.42, "HSE06-D3(BJ)": 3.82}, "band_edges_from_the_vacuum_eV": {"r²SCAN+rVV10": {"highest_filled": -4.11, "lowest_empty": -0.69}, "HSE06-D3(BJ)": {"highest_filled": -4.56, "lowest_empty": -0.74}}, "dipole_e_Å": -0.09}, {"state": "the first leaving gas", "is": "a molecule of H₂", "lengths_Å": {"H113–H133": 0.74}, "stiff_vibrations_per_cm": [4379], "bonded_neighbours_Å": {"H113": "H133 0.74", "H133": "H113 0.74"}, "bader_charges_e": {"H113": 0.03, "H133": -0.03}, "homo_lumo_gap_eV": {"r²SCAN+rVV10": 10.87, "HSE06-D3(BJ)": 11.46}}, {"state": "the second leaving gas", "is": "a molecule of H₂O", "lengths_Å": {"O132–H130": 0.96}, "stiff_vibrations_per_cm": [1629, 3780, 3884], "bonded_neighbours_Å": {"H130": "O132 0.96", "O132": "H130 0.96, H134 0.96"}, "bader_charges_e": {"H130": 0.62, "O132": -1.24}, "homo_lumo_gap_eV": {"r²SCAN+rVV10": 7.2, "HSE06-D3(BJ)": 7.95}}]}, "structures": {"about": "Positions in Å of the reacting groups and the atoms that hold them, with the vacuum along +z. The minima and saddles are r²SCAN+rVV10's. The slab is periodic in its plane, so two bonded atoms may be printed a cell apart.", "the surface before the step": "C65 2.52 5.81 11.22; C77 0.00 5.81 11.22; C80 1.26 3.63 11.22; C81 1.26 5.08 11.70; H113 1.26 5.08 12.81", "the surface after the step": "C65 2.52 5.81 11.22; C77 0.00 5.81 11.22; C80 1.26 3.63 11.22; C81 1.26 5.08 11.72; O129 1.26 4.99 13.16; H131 1.24 5.89 13.50"}, "run_times": ["search for the step's paths with the learned potential PET-MAD and D3(BJ), 2 runs (134 atoms): 13,893 to 17,869 s each on 16 vCPUs (AMD EPYC).", "starts for a second search with the learned potential PET-MAD and D3(BJ), 2 runs (134 atoms): 394 to 448 s each on 8 vCPUs (AMD EPYC, Intel Xeon).", "searches for saddles and their ends with a learned potential, and not DFT, 2 runs (134 atoms): 187 to 222 s each on one shared H100.", "search for the lowest product with the learned potential PET-MAD and D3(BJ), 2 runs (131 to 134 atoms): 240 to 255 s each on 16 vCPUs (AMD EPYC).", "r²SCAN+rVV10 relaxation in VASP, with the learned potential PET-MAD choosing the steps, 6 runs (128 to 129 atoms): 281 to 467 s each on 32 vCPUs (AMD EPYC, Intel Xeon).", "r²SCAN+rVV10 single point in VASP, after a rough start in RPBE, 6 runs (128 to 129 atoms): 177 to 321 s each on 32 vCPUs (AMD EPYC, Intel Xeon).", "r²SCAN+rVV10 relaxation of a molecule in VASP, with the learned potential PET-MAD choosing the steps, 3 runs (2 to 3 atoms): 64 to 90 s each on 8 vCPUs (AMD EPYC).", "r²SCAN+rVV10 single point of a molecule in VASP, after a rough start in RPBE, 3 runs (2 to 3 atoms): 76 to 91 s each on 8 vCPUs (AMD EPYC).", "first guesses at the step's saddles with the learned potential PET-MAD and D3(BJ) (131 atoms): 339 s on 16 vCPUs (AMD EPYC).", "relaxations with a learned potential, and not DFT (129 atoms): 25 s on one shared H100.", "checks of the proposed structures with the learned potential PET-MAD and D3(BJ) (131 atoms): 25 s on 8 vCPUs (AMD EPYC).", "rev-vdW-DF2 single point of a molecule in VASP, after a rough start in RPBE, 3 runs (2 to 3 atoms): 24 to 38 s each on 8 vCPUs (AMD EPYC, Intel Xeon).", "RPBE single point of a molecule in VASP, after a rough start in RPBE, 3 runs (2 to 3 atoms): 14 to 19 s each on 8 vCPUs (AMD EPYC, Intel Xeon).", "HSE06-D3(BJ) single point of a molecule in VASP, after a rough start in RPBE, 3 runs (2 to 3 atoms): 17 to 25 s each on 8 vCPUs (AMD EPYC, Intel Xeon).", "rev-vdW-DF2 single point in VASP, after a rough start in RPBE, 2 runs (128 to 129 atoms): 121 to 195 s each on 16 vCPUs (AMD EPYC, Intel Xeon).", "RPBE single point in VASP, after a rough start in RPBE, 2 runs (128 to 129 atoms): 136 to 166 s each on 16 vCPUs (AMD EPYC, Intel Xeon).", "HSE06-D3(BJ) single point in VASP, after a rough start in RPBE, 2 runs (128 to 129 atoms): 804 to 1,004 s each on 32 vCPUs (AMD EPYC, Intel Xeon).", "r²SCAN+rVV10 force constants by finite differences in VASP, 2 runs (128 to 129 atoms): 1,648 to 3,270 s each on 32 vCPUs (AMD EPYC).", "r²SCAN+rVV10 force constants by finite differences in VASP, 3 runs (2 to 3 atoms): 225 to 425 s each on 8 vCPUs (AMD EPYC, Intel Xeon)."]}